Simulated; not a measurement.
{"formula": "ScNi6P4", "space_group": "P-6m2", "property": "electric field gradients and quadrupole couplings", "method": {"name": "r²SCAN", "program": "our DFT code", "known_error": "In our tests on 74 crystals, 83 quadrupole couplings of various elements lay typically 10% from the measured ones, and within 25% four times in five, though small ones can be far off."}, "notes": ["The gradients are for atoms at rest. Vzz is the tensor's principal value of largest size. A coupling is the size of eQVzz/h, for the isotope's tabulated quadrupole moment Q (Stone, IAEA, INDC(NDS)-0833, 2021). A site's number counts its element's sites in the structure's order."], "caution": "Some of these results are doubtful; see the notes after them.", "values": {"sites": {"Sc": {"Vzz_1e21_V_per_m2": -1.83, "asymmetry": 0.0, "Vzz_axis": "along c", "isotope": "45Sc", "quadrupole_coupling_size_MHz": 9.71, "highest_NQR_line_MHz": 2.08}, "Ni1": {"Vzz_1e21_V_per_m2": 3.88, "asymmetry": 0.71, "isotope": "61Ni", "quadrupole_coupling_size_MHz": 15.2, "highest_NQR_line_MHz": 8.22}, "Ni2": {"Vzz_1e21_V_per_m2": -2.34, "asymmetry": 0.19, "isotope": "61Ni", "quadrupole_coupling_size_MHz": 9.16, "highest_NQR_line_MHz": 4.61}, "P1": {"Vzz_1e21_V_per_m2": -1.05, "asymmetry": 0.0}, "P2": {"Vzz_1e21_V_per_m2": 1.48, "asymmetry": 0.07}}}, "structure": {"cell": {"a": 6.554, "c": 3.491}, "sites": [["Sc", "1a", 0, 0, 0], ["Ni", "3j", 0.5366, 0.4634, 0], ["Ni", "3k", 0.2004, 0.7996, 0.5], ["P", "1c", "1/3", "2/3", 0], ["P", "3k", 0.8156, 0.1844, 0.5]], "relaxed_in": "r²SCAN", "starting_structure": "a calculated one from the Alexandria database"}, "ground_state": {"method": "r²SCAN", "program": "our DFT code", "energy_above_hull_meV_per_atom": 57, "magnetic_order": "none"}, "notes_on_the_results": {"notes": ["The gradient at Ni1 and Ni2 is less sure than the known error says. In our repeats of gradients over 0.3 × 10²¹ V/m² that passed our other checks, our DFT code's and VASP's sizes differed by over a quarter at 17 of 48 sites of Ni and 12 of 44 of Ir, against 4% of all others.", "At Ni1, Ni2, P1 and P2, a coarser mesh of k-points may change the gradient by up to a quarter, or by 0.04 × 10²¹ V/m² where it is small."]}, "run_times": {"this_property": ["Our DFT code, r²SCAN single point with electric field gradients, 2 runs (11 atoms): 37 s (896 k-points) and 73 s (1,800 k-points) on 4 vCPUs (AMD EPYC)."]}}